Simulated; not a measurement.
{"subject": "Segregation of F to the coincidence interface of Mo(110) with Ti(0001)", "series": ["Guests at the coincidence interface of Mo(110) with Ti(0001), in which the guest changes", "F at the interfaces of Mo (bcc), in which the other material or the faces that meet changes"], "method": "Plane-wave PAW r²SCAN, at a cutoff of 570 eV, with no spin–orbit coupling, zero-point energy or entropy. The periodic cell has 146 sites and one guest for every 1.05 nm² of the interface, 7.7 Å from its images. Its size is fixed, and its second interface, whose atoms are held, is 13.4 Å away across the Mo. The learned potential PET-MAD proposed forms at the interface from 108 starts. r²SCAN relaxed 6 of those forms, mostly the likeliest to be lowest. The perfect crystal, in a cell of 128 sites, was searched likewise. The starts had the guest both on sites and in holes, and an atom that it replaces goes to the perfect crystal. A guest beside a vacancy wasn't tried, and a large one may lie lower there. Nor was it tried on the sites of the Ti or inside that, where it may lie lower. Relaxations ran to 0.015 eV/Å, looser than the program's default, on 3 k-points with a Gaussian smearing of 0.25 eV. Each energy is a single point on 24 k-points, at a smearing of 0.15 eV, with a search for lower electronic states, extrapolated to no smearing. In those the program solves a few k-points and interpolates to the rest, which isn't its default, and the search's trials take a coarser mesh. The other cells' meshes are about as dense. The other methods are such single points on r²SCAN's lowest structures, scaled to their own volume of Mo: PBEsol (510 eV, lengths × 0.9932) and RPBE (510 eV, lengths × 1.008). Neighbours are an element's atoms up to 1.25 times as far as its nearest. A Bader charge is left out where the program warned that the basins are ill-defined. A segregation energy is a form's energy less that of the guest's lowest form in the perfect crystal, so a negative one means that the interface binds it. Whether the guest would dissolve or precipitate isn't tested.", "known_errors": "In our tests on 6 cases at interfaces, twice the area moved the lowest segregation energy by 0.04 eV on average (8% of the mean size, and at most 0.11 eV), and the change in the work of separation by 0.07 eV on average (8% of the mean size, and at most 0.18 eV). Harder searches on other potentials found a form over 0.05 eV lower, in the bulk or at the interface, in none of 20 random cases, and on the faces in 4 of 20. None of those tests had a compound wire or SiO2. ", "lab_check": "Too few measurements could be compared to pass or fail our segregation energies at interfaces. Against the only one, a loosely measured enthalpy at Al's interface with Al₂O₃, r²SCAN bound the guest too weakly, by 57% of the measured size.", "clean_interface": {"method": "r²SCAN", "surface_cells_of_wire_and_partner": [15, 14], "angle_between_their_shortest_lattice_vectors_deg": 0.4, "wire_strain_percent": 0, "partner_principal_strains_percent": [1.4, -0.6], "wire_thickness_A": 13.4, "partner_thickness_A": 9.2, "wire_atoms_in_a_full_layer": 15, "wire_atoms_added_at_the_interface": 0, "wires_outer_layers": [{"atoms": 15, "spacing_from_the_partners_first_layer_A": 2.27}], "pairs_across_the_interface": {"Mo-Ti": {"shortest_A": 2.65, "within_3.77_A": {"pairs_per_nm2": 53.2, "mean_A": 3.0}}}, "work_of_separation_J_m2": 4.78, "work_of_parting_one_layer_within_the_wire_J_m2": 5.77, "partner": "Every layer of it has distorted, by 0.18 to 0.34 Å.", "found_by": "learned potentials' searches over translations and the number of the wire's atoms, with the lowest forms relaxed in r²SCAN. The orientation and termination were chosen, and the interface was kept sharp."}, "doubts": ["Some of these results are doubtful; see the notes after them."], "in_the_perfect_crystal": [{"form": "in place of Mo", "r²SCAN": {"site_without_the_guest": {"neighbours": "14 Mo at a mean 2.91 Å", "Voronoi_volume_A3": 15.6}, "guest_off_that_site_A": 1.08, "guest_to_neighbours_A": {"Mo": [2.16, 2.32, 2.32, 2.33, 2.33]}, "guest_Voronoi_volume_A3": 14.8, "largest_move_of_the_host_A": 0.09, "guest_Bader_charge_e": -0.79, "guest_Hirshfeld_moment_muB": 0.0}, "PBEsol": {"guest_Hirshfeld_moment_muB": 0.0}, "RPBE": {"guest_Hirshfeld_moment_muB": 0.0}}, {"form": "interstitial", "r²SCAN": {"nearest_site_of_the_clean_cell_A": 1.76, "guest_to_neighbours_A": {"Mo": [2.03, 2.03, 2.03, 2.03]}, "guest_Voronoi_volume_A3": 11.0, "largest_move_of_the_host_A": 0.28, "guest_Bader_charge_e": -0.82, "guest_Hirshfeld_moment_muB": 0.0, "above_the_lowest_eV": 0.34}}], "at_the_interface": [{"form": "interstitial, 1.8 Å from the plane, towards the Ti", "such_places_per_nm2": 0.95, "r²SCAN": {"nearest_site_of_the_clean_cell_A": 1.47, "guest_to_neighbours_A": {"Ti": [2.04, 2.07, 2.08, 2.16]}, "guest_Voronoi_volume_A3": 12.6, "largest_move_of_the_host_A": 0.59, "guest_Hirshfeld_moment_muB": 0.01, "segregation_energy_eV": -4.94}, "PBEsol": {"guest_Hirshfeld_moment_muB": 0.0}, "RPBE": {"guest_Hirshfeld_moment_muB": 0.0}}, {"form": "interstitial, 1.8 Å from the plane, towards the Ti", "such_places_per_nm2": 0.95, "r²SCAN": {"nearest_site_of_the_clean_cell_A": 1.25, "guest_to_neighbours_A": {"Ti": [2.05, 2.08, 2.09, 2.16]}, "guest_Voronoi_volume_A3": 12.6, "largest_move_of_the_host_A": 0.84, "guest_Hirshfeld_moment_muB": 0.01, "segregation_energy_eV": -4.88}}, {"form": "interstitial, 1.8 Å from the plane, towards the Ti", "such_places_per_nm2": 0.95, "r²SCAN": {"nearest_site_of_the_clean_cell_A": 1.71, "guest_to_neighbours_A": {"Ti": [2.04, 2.05, 2.05, 2.17]}, "guest_Voronoi_volume_A3": 12.5, "largest_move_of_the_host_A": 0.39, "guest_Hirshfeld_moment_muB": 0.01, "segregation_energy_eV": -4.84}}, {"form": "interstitial, 1.7 Å from the plane, towards the Ti", "such_places_per_nm2": 0.95, "r²SCAN": {"nearest_site_of_the_clean_cell_A": 1.47, "guest_to_neighbours_A": {"Ti": [2.03, 2.03, 2.03, 2.17]}, "guest_Voronoi_volume_A3": 12.5, "largest_move_of_the_host_A": 0.64, "guest_Hirshfeld_moment_muB": 0.01, "segregation_energy_eV": -4.65}}, {"form": "interstitial, 1.2 Å from the plane, towards the Ti", "such_places_per_nm2": 0.95, "r²SCAN": {"nearest_site_of_the_clean_cell_A": 1.63, "guest_to_neighbours_A": {"Ti": [2.02, 2.02, 2.11, 2.19], "Mo": [2.5]}, "guest_Voronoi_volume_A3": 12.3, "largest_move_of_the_host_A": 0.9, "guest_Hirshfeld_moment_muB": 0.0, "segregation_energy_eV": -4.44}}], "lowest_form": {"segregation_energy_eV": {"r²SCAN": -4.94, "PBEsol": -4.83, "RPBE": -4.47}, "agreement": "The methods agree on the sign. In r²SCAN, PBEsol and RPBE the interface binds the guest. They span 0.47 eV, or 10% of the largest."}, "cohesion": {"method": "The cell is parted between its two materials by 13 Å of vacuum, with a dipole correction, and relaxed. The change in the work of separation is the guest's energy on the faces less that in its lowest form at the interface (Rice and Wang's measure), so a positive one strengthens it and a negative one embrittles it. This is ideal brittle parting, with no plasticity, and it matters only as far as the guest gathers there. r²SCAN relaxed 4 of the potential's forms on the faces. The two materials stay joined at the cell's second interface.", "lab_check": "This sort missed its lab check, of the sign of a guest's effect on adhesion. With the guest in the lowest form that counted on either face, r²SCAN (in some cases r²SCAN+rVV10) had the right sign in 12 of 13 cases where it lowers a measured adhesion, and in 6 of 11 where it raises one (3 of 11 before we found values on oxides' faces unsound, and stopped counting them). With the guest kept on the wire's face those were 9 of 13 and 9 of 11. Most of the measurements are loose, and a bare face can be far more reactive than a real one.", "doubts": ["Some of these results are doubtful; see the notes after them."], "with_the_guest_on_the_face_of_the_wire": {"form": "added, 1.5 Å beyond the outermost plane of the face of Mo", "r²SCAN": {"guest_to_neighbours_A": {"Mo": [2.15, 2.28, 2.28]}, "largest_move_of_the_host_A": 0.09, "guest_Bader_charge_e": -0.75, "guest_Hirshfeld_moment_muB": 0.0, "change_in_work_function_eV": 0.01, "segregation_energy_eV": -5.28}, "PBEsol": {"guest_Hirshfeld_moment_muB": 0.0}, "RPBE": {"guest_Hirshfeld_moment_muB": 0.0}, "change_in_work_of_separation_eV_per_guest": {"r²SCAN": -0.34, "PBEsol": -0.39, "RPBE": -0.63}, "at_this_coverage": {"r²SCAN": {"J_m2": -0.05, "percent_of_the_clean_work": -1.1}}, "agreement": "The methods agree on the sign. In r²SCAN, PBEsol and RPBE it lowers the work of this parting, which isn't the easiest. They span 0.29 eV, or 46% of the largest."}, "with_the_guest_on_the_face_of_the_other_material": {"form": "added, 1.2 Å beyond the outermost plane of the face of Ti", "r²SCAN": {"guest_to_neighbours_A": {"Ti": [2.08, 2.08, 2.09]}, "largest_move_of_the_host_A": 0.1, "guest_Hirshfeld_moment_muB": 0.06, "change_in_work_function_eV": -0.04, "segregation_energy_eV": -6.77}, "PBEsol": {"guest_Hirshfeld_moment_muB": 0.01}, "RPBE": {"guest_Hirshfeld_moment_muB": 0.04}, "change_in_work_of_separation_eV_per_guest": {"r²SCAN": -1.84, "PBEsol": -1.96, "RPBE": -2.11}, "at_this_coverage": {"r²SCAN": {"J_m2": -0.28, "percent_of_the_clean_work": -5.9}}, "agreement": "The methods agree on the sign. In r²SCAN, PBEsol and RPBE it lowers the work of separation of the interface. They span 0.27 eV, or 13% of the largest."}, "notes_on_the_results": {"doubts": ["In r²SCAN and RPBE, on the faces, the cell without the guest is magnetic, which may be an artefact."]}}, "structure": {"about": "The lowest form at the interface, relaxed in r²SCAN, in Å, from the guest outwards. The interface is normal to z.", "cell": [[0.0, 7.718, 0.0], [-13.643, 0.0, 0.0], [-0.46, 0.285, 22.588]], "atoms": "F 0.00 0.00 0.00; Ti 0.18 -1.84 -0.88; Ti 0.41 0.77 1.88; Ti -1.09 1.65 -0.64; Ti 1.97 0.49 -0.72; Ti -1.65 -1.53 1.60; Ti -3.10 -0.35 -0.78; Ti 1.52 -2.47 1.65; Ti -2.70 1.23 1.62; Mo 0.41 1.47 -3.04; Ti 1.13 3.23 -0.73; Mo 1.33 -1.07 -3.08; Mo -1.43 -1.17 -3.02; Ti 3.35 -0.33 1.59; Ti 3.00 -2.18 -0.74; Ti 2.48 2.42 1.59; Ti -0.68 3.43 1.57; Ti -2.12 -3.16 -0.71; Mo -2.33 1.36 -3.03; Ti 0.01 -1.31 3.87; Ti -1.12 1.65 3.96; Mo 3.11 1.50 -2.98; Ti 2.15 0.77 3.97; Ti -4.02 2.40 -0.74; Mo -0.51 -3.72 -3.02; Ti -4.48 -1.10 1.59; Ti 4.87 0.25 -0.71; Ti -2.94 -0.52 3.93; Ti 3.96 2.88 -0.74; Mo 4.03 -1.08 -2.98; Mo 2.20 -3.62 -3.00; Mo -4.15 -1.24 -3.00; Mo -0.51 0.14 -5.26; Ti 1.04 3.46 3.89; Ti 3.06 -1.96 3.93; Ti -3.56 -3.79 1.61; Ti -1.99 -3.27 3.94; Ti 4.36 -3.03 1.59; Mo 2.23 0.16 -5.22; Ti -4.97 -2.65 -0.73; Mo 0.40 -2.43 -5.25; Mo -3.24 -3.81 -3.02; Ti 5.33 1.97 1.61; Ti -5.47 1.62 1.58; Ti -5.92 0.03 -0.73; Mo -5.05 1.35 -2.98; Ti -3.97 2.23 3.94; Mo 1.31 2.73 -5.22; Mo -1.42 2.70 -5.25; Mo -3.23 0.12 -5.22; Ti 0.36 0.56 6.14; Mo -2.32 -2.46 -5.23; Ti 4.92 0.33 3.91; Ti 5.84 -2.40 -0.73; Ti 3.97 3.06 3.92; Ti 6.27 -0.75 1.60; Mo 3.14 -2.42 -5.20; Ti -1.63 -1.39 6.26; Mo 5.85 1.43 -2.97; Ti 1.40 -2.37 6.15; Mo 4.93 -3.68 -2.97; Ti -4.91 -2.75 3.92; Ti -2.61 1.34 6.27; Ti -5.85 -0.03 3.90; Ti 2.43 2.42 6.22; Mo 4.04 2.73 -5.18; Ti 3.41 -0.39 6.24; Mo 4.95 0.15 -5.18; Ti -0.66 3.49 6.23; Mo -4.14 2.69 -5.20; Ti 6.78 2.68 -0.74; Ti 5.86 -2.38 3.92; Ti -6.42 -3.43 1.60; Mo 6.76 -1.17 -2.97; Mo 0.41 1.42 -7.44; Mo 1.33 -1.15 -7.44; Mo -5.05 -2.45 -5.19; Mo -1.42 -1.15 -7.44; Mo -5.97 -3.77 -2.98; Ti -4.51 -1.02 6.24; Mo -5.96 0.12 -5.18; Mo -2.34 1.42 -7.44; Ti -3.56 -3.69 6.25; Mo 3.15 1.43 -7.42; Mo 5.86 -2.43 -5.18; Ti 4.36 -3.12 6.25; Ti -6.82 2.65 3.93; Mo -0.50 -3.73 -7.44; Ti 5.32 1.91 6.23; Ti -5.46 1.64 6.24; Mo 4.06 -1.15 -7.42; Mo -4.15 -1.16 -7.43; Mo -0.95 0.36 8.53; Mo 2.24 -3.72 -7.43; Mo 1.77 0.44 8.50; Mo -0.04 -2.18 8.50; Ti 6.28 -0.77 6.23; Mo -3.25 -3.73 -7.44; Mo 6.77 2.70 -5.18; Mo 0.86 2.98 8.49; Mo -5.06 1.41 -7.43; Mo 2.69 -2.10 8.53; Mo -1.87 2.91 8.55; Mo -2.76 -2.25 8.51; Mo -3.66 0.33 8.49; Mo 5.87 1.42 -7.42; Ti -6.41 -3.43 6.24; Mo 4.50 0.50 8.49; Mo -0.50 0.13 -9.65; Mo 4.96 -3.72 -7.42; Mo 3.60 3.07 8.52; Mo 2.24 0.13 -9.65; Mo 0.41 -2.44 -9.65; Mo -4.58 2.93 8.48; Mo 1.33 2.71 -9.65; Mo 6.77 -1.16 -7.42; Mo -1.41 2.70 -9.66; Mo -3.23 0.12 -9.67; Mo -5.96 -3.73 -7.42; Mo -2.32 -2.45 -9.66; Mo 5.41 -2.09 8.48; Mo -5.49 -2.19 8.47; Mo 3.16 -2.44 -9.65; Mo -6.40 0.42 8.47; Mo 4.06 2.71 -9.65; Mo 0.87 -0.87 10.75; Mo -4.15 2.70 -9.67; Mo 4.97 0.14 -9.66; Mo -0.03 1.69 10.75; Mo -1.86 -0.90 10.72; Mo 6.33 3.03 8.47; Mo -5.05 -2.44 -9.67; Mo 2.68 1.73 10.72; Mo -2.77 1.68 10.71; Mo -0.94 -3.47 10.73; Mo 3.59 -0.85 10.71; Mo -5.96 0.13 -9.67; Mo 1.77 -3.43 10.74; Mo 5.87 -2.43 -9.66; Mo -4.59 -0.89 10.69; Mo -3.69 -3.46 10.70; Mo 4.50 -3.42 10.70; Mo 5.41 1.72 10.69; Mo 6.78 2.71 -9.66; Mo -5.50 1.69 10.68; Mo 6.32 -0.86 10.68; Mo -6.41 -3.44 10.68"}, "notes_on_the_results": {"doubts": ["A form at the interface that relaxed about 0.1 eV lower isn't counted, since in it the guest had moved into a grain.", "In its lowest form at the interface the guest has slipped into or just under the first layer of the Ti, and deeper places there may be lower still."]}, "run_times": ["relaxations with the learned potential PET-MAD, which propose the guest's sites, 4 runs (128 to 146 atoms): 80 to 322 s each on 16 vCPUs (AMD EPYC, Intel Xeon).", "r²SCAN relaxation, 3 runs (128 to 129 atoms): 215 to 326 s each on 8 vCPUs (AMD EPYC).", "r²SCAN relaxation, in which at least one calculation stopped for want of memory: 594 s on 8 vCPUs (AMD EPYC).", "r²SCAN relaxation, 11 runs (129 to 147 atoms): 245 to 1,161 s each on 16 vCPUs (AMD EPYC, Intel Xeon).", "r²SCAN single point, with a search for lower electronic states, in the DFT code, 4 runs (128 to 146 atoms): 343 to 1,746 s each on 16 vCPUs (AMD EPYC).", "PBEsol stresses of the perfect crystal, for its lattice, in the DFT code (1 atoms): 5 s on 16 vCPUs (AMD EPYC).", "PBEsol single point, with a search for lower electronic states, in the DFT code, 2 runs (128 atoms): 33 to 34 s each on one H200.", "RPBE stresses of the perfect crystal, for its lattice, in the DFT code (1 atoms): 4 s on 16 vCPUs (AMD EPYC).", "RPBE single point, with a search for lower electronic states, in the DFT code, 2 runs (128 atoms): 18 to 21 s each on one H200.", "r²SCAN relaxation, 7 runs (146 to 147 atoms): 20 to 53 s each on one H100.", "r²SCAN single point, with a search for lower electronic states, in the DFT code, in which at least one calculation stopped for want of memory (147 atoms): 1,907 s on 16 vCPUs (Intel Xeon).", "r²SCAN single point, with a search for lower electronic states, in the DFT code, 9 runs (146 to 147 atoms): 72 to 166 s each on one H100.", "PBEsol single point, with a search for lower electronic states, in the DFT code, 6 runs (146 to 147 atoms): 27 to 148 s each on one H100.", "RPBE single point, with a search for lower electronic states, in the DFT code, 6 runs (146 to 147 atoms): 29 to 43 s each on one H100."]}